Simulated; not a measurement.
{"reaction": "[Pb(H₂O)₆]²⁺ + C₆H₄N₃⁻ ⇌ [Pb(C₆H₄N₃)(H₂O)₄]⁺ + 2 H₂O", "what": "Binding of C₆H₄N₃⁻, to give Pb(II) with 1 × benzotriazole, at a net charge of +1", "ligand": {"name": "benzotriazole", "as_a_neutral_molecule": "C₆H₅N₃", "SMILES_without_its_movable_protons,_and_with_its_donors_numbered": "c12ccccc1[n-:1][n:2][n:3]2"}, "about": "An equilibrium in water at 25 °C and infinite dilution, of the sort that decides what wet etches, cleans and polishes dissolve and keep in solution. A complex here has one central atom, and is given in its lowest form found, with whatever number of bound waters that has. Ions and ligands are crossed to fill series, so many of these species would really precipitate, polymerise or react further, or form too slowly to be seen, and none of that is considered.", "series": ["Binding of C₆H₄N₃⁻, to give M(II) with 1 × benzotriazole, at a net charge of +1", "Binding of L, with a charge of −1, to give Pb(II) with 1 × L, at a net charge of +1", "Binding of C₆H₄N₃⁻, to give Pb(II) with n × benzotriazole, at a net charge of +2 − n"], "method": {"solvent": "There are two models of the water, both inside a continuum. The fuller one gives each solute 12 explicit outer waters, beyond any that are bound to its centre. The other has no outer waters. The continuum has no hydrogen bonds, and hydrates small or highly charged ions too weakly, so without outer waters a reaction that neutralises charge is often too favourable by many powers of ten.", "structures": "The learned potential OrbMol-v2, with a cheap continuum and corrections from DFT, searched the number of bound waters, the donors, the protons' places, the shape and the conformation. The lowest forms were then relaxed in B3LYP-D4 by PySCF, in C-PCM water with SMD's radii, with def2-SVP on H to F, def2-TZVP on heavier atoms (less the main groups' f functions), and diffuse functions on N, chalcogens and halogens. They were ranked by their free energy in ωB97M-V, the main method, less 8 kJ/mol for each bound water, which is our estimate of its gain from outer waters. The lowest was given outer waters, as were any close second and any likely form with one or two more bound waters, which may last only among outer ones. The lowest of those was then taken, by that method and the potential's vibrations, or by DFT's own where those were in doubt. It's used in every method. The model with no outer waters uses the form from which that cluster was begun, which needn't be its own lowest. Except under its clusters, a species is described below as it is with no outer waters.", "outer_waters": "The learned potential searched about 250 arrangements of the outer waters on that form, and B3LYP-D4 relaxed the whole of the likeliest cluster in which the solute keeps its protons and ligands. Its vibrations are from one-sided differences of DFT's forces, less the potential's estimate of their anharmonic error. A solute X has the chemical potential of X(H₂O)₁₂, less that of (H₂O)₁₂ at a twelfth of the liquid's concentration. One minimum so stands for the liquid's many arrangements. Bound waters may come off as it relaxes, which leaves more than 12 outer ones, and those further ones are subtracted at water's own chemical potential. The solute's conformation isn't searched again among the waters, so it may keep an inner hydrogen bond that they would really open. A free ligand, or an ion with only water's ligands, usually has the mean of two or three independent searches. Any CCSD(T) value with outer waters is ωB97M-V's, plus what CCSD(T) changes in the reaction without them, in which each proton is for this counted as H₃O⁺ less H₂O. There is none if a species has another form among the waters.", "free_energies": "All methods share the terms for nuclear motion: a rigid rotor with B3LYP-D4's unscaled harmonic vibrations, from differences of its forces, with Grimme's free-rotor entropy for modes under about 100 cm⁻¹. Small imaginary wavenumbers, which waters' nearly free turns often give, count as real. The terms include the spin's multiplicity and the symmetry number, which for a complex and its clusters is that of its donors on the nearest ideal polyhedron, halved if it's chiral and its ligand isn't. A linear complex has the whole molecule's, if that is larger. Other forms, conformers and orbital degeneracy aren't counted. Solutes are at 1 mol/L, and water is the pure liquid.", "energies": "Final energies are single points by PySCF, in the def2-TZVPD basis with density fitting, in SMD's continuum of water at 25 °C, with SMD18's radii for Br and I and at least 2 Å for each metal. Elements past Kr have def2's scalar-relativistic core potentials, and there is no other relativity, no spin–orbit coupling and no counterpoise correction. The second continuum is C-PCM, with 1.2 times the van der Waals radii (1.32 Å for H, and at least 2.4 Å for metals) and no surface tensions. The values in a vacuum are on the same structures. There most ions with two or more negative charges don't bind their last electrons, which only the basis holds in.", "water": "With outer waters, a water molecule's chemical potential is the step from (H₂O)₁₂ to (H₂O)₁₃, by the means of about 16 searches of each. Without them, it's that of one molecule in the continuum, at 55.34 mol/L.", "properties": "Charges, spins and Wiberg's bond orders are of ωB97M-V's orbitals in SMD, in intrinsic atomic orbitals that are built on the free atoms' Hartree–Fock orbitals. The frontier levels are that calculation's too, where the lowest empty one is often a diffuse state, and the dipole is about the centre of mass.", "tests": "Of 464 species that were searched again with twice the starts, 13 came out over 14 kJ/mol lower with outer waters, which is 2.5 powers of ten in a constant, and 13 as much higher. The largest fall was 25 kJ/mol. Of 925 searches of outer waters on ions that had several, 1 ended over 25 kJ/mol above their middle one, or the lower of two. Such a stray is left out, but wouldn't be noticed in a complex with a ligand, which nearly always has only one. In 189 reactions with no outer waters, ωB97M-V/def2-QZVPPD was 2.9 kJ/mol from the main method on average (4.2% of their free energies' mean size). In 189 reactions with no outer waters, ωB97M-V by Psi4 was 0.9 kJ/mol from the main method on average (1.3% of their free energies' mean size).", "runs": "The runs below include those on rival forms, whose warnings needn't apply to the forms that are used."}, "doubts": ["Some of these results are doubtful; see the notes after them."], "results": [{"model": "with 12 outer waters", "equation": "[Pb(H₂O)₆]²⁺ + C₆H₄N₃⁻ ⇌ [Pb(C₆H₄N₃)(H₂O)₄]⁺ + 2 H₂O", "known_error": "Against 553 binding constants that were measured, or follow from measured constants, ωB97M-V's values with 12 outer waters were 2.5 powers of ten off on average (50% of their mean size), with a mean error of +1.8. The other methods' average misses were: PBE0-D3(BJ) 3.3, r²SCAN-D4 2.9, CCSD(T) 2.5 (on 131). Between like-charged cases that differ only in the ion or the ligand, the 2741 changes were off by 67% of their measured mean size, and 92% of the 1754 of a power of ten or more had the right sign. Within one oxidation state, the 2708 changes were off by 67% of their measured mean size, and 92% of the 1736 of a power of ten or more had the right sign. The check of ωB97M-V, whose marks were 2 powers of ten, 50% and 85%, was missed. For the 270 with a ligand that we class, like this one, as binding by one donor, the mean error was +0.3, with a standard deviation of 1.9. For the 137 with this case's charges, the mean error was +1.3, with a standard deviation of 2.0. For the 24 with this ion, the mean error was +0.6, with a standard deviation of 2.6. Too few have this ligand to give an error for those.", "scatter": "Independent searches of one solute's outer waters scatter by about 6 kJ/mol, which here is a standard deviation of about 1.4 in the value.", "log₁₀ K of binding": {"ωB97M-V": 3.1, "PBE0-D3(BJ)": 3.6, "r²SCAN-D4": 3.0}, "agreement": "The 3 methods agree in sign, and span 0.6, or 19% of ωB97M-V's value. They share the structures and the model of the water, whose errors aren't in that spread."}, {"model": "with no outer waters", "equation": "[Pb(H₂O)₆]²⁺ + C₆H₄N₃⁻ ⇌ [Pb(C₆H₄N₃)(H₂O)₅]⁺ + H₂O", "known_error": "Against 553 binding constants that were measured, or follow from measured constants, ωB97M-V's values with no outer waters were 9.3 powers of ten off on average (185% of their mean size), with a mean error of +9.3. The other methods' average misses were: PBE0-D3(BJ) 10.0, r²SCAN-D4 10.1, LC-ωPBE-D3(BJ) 10.4, CCSD(T) 9.1 (on 188). Between like-charged cases that differ only in the ion or the ligand, the 2741 changes were off by 121% of their measured mean size, and 93% of the 1754 of a power of ten or more had the right sign. Within one oxidation state, the 2708 changes were off by 120% of their measured mean size, and 93% of the 1736 of a power of ten or more had the right sign. The check of ωB97M-V, whose marks were 2 powers of ten, 50% and 85%, was missed. For the 270 with a ligand that we class, like this one, as binding by one donor, the mean error was +6.9, with a standard deviation of 5.1. For the 137 with this case's charges, the mean error was +7.7, with a standard deviation of 4.2. For the 24 with this ion, the mean error was +7.2, with a standard deviation of 5.2. Too few have this ligand to give an error for those.", "log₁₀ K of binding": {"ωB97M-V": 4.8, "PBE0-D3(BJ)": 6.3, "r²SCAN-D4": 6.1, "LC-ωPBE-D3(BJ)": 6.0}, "agreement": "The 4 methods agree in sign, and span 1.5, or 31% of ωB97M-V's value. They share the structures and the model of the water, whose errors aren't in that spread.", "in_another_continuum": {"ωB97M-V in C-PCM": 9.6}}], "free_energy's_parts_kJ_per_mol": {"ωB97M-V energy in a vacuum": -916.4, "ωB97M-V SMD solvation": 847.2, "B3LYP-D4 nuclear motion, with spin and symmetry": 41.8, "total with no outer waters": -27.4, "ωB97M-V change to the model with outer waters": 9.4, "total with 12 outer waters": -18.0}, "species": [{"species": "[Pb(H₂O)₆]²⁺", "spin": "singlet", "coordination_number": 6, "shape": "distorted pentagonal pyramidal", "bonds_to_the_centre": [{"donor": "H₂O", "B3LYP-D4_lengths_Å": [2.496, 2.624, 2.641, 2.651, 2.682, 2.748], "ωB97M-V_bond_orders": [0.26, 0.2, 0.2, 0.19, 0.18, 0.15]}], "ωB97M-V_charges_e": {"Pb": 1.35, "H₂O, on average": 0.11}, "most_positive_proton": {"on": "O", "ωB97M-V_charge_e": 0.43, "B3LYP-D4_bond_length_Å": 0.972}, "ωB97M-V_levels_eV": {"highest filled": -10.929, "lowest empty": 0.47}, "ωB97M-V_dipole_D": 7.43, "ωB97M-V_SMD_solvation_energy_kJ_per_mol": -942.1, "B3LYP-D4_zero_point_energy_kJ_per_mol": 370.8, "symmetry_number": 5, "searched": {"relaxations by the learned potential": 264, "constitutions ranked by DFT": 13, "forms that DFT began to relax": 8}, "other_forms": [{"form": "[Pb(H₂O)₅]²⁺", "spin": "singlet", "shape": "square pyramidal", "donors": {"H₂O": 5}, "free_energy_above_it_with_no_outer_waters_kJ_per_mol": {"ωB97M-V": -4.6, "PBE0-D3(BJ)": -6.3, "r²SCAN-D4": -2.1, "LC-ωPBE-D3(BJ)": -7.9}}, {"form": "[Pb(H₂O)₄]²⁺", "spin": "singlet", "shape": "seesaw", "donors": {"H₂O": 4}, "free_energy_above_it_with_no_outer_waters_kJ_per_mol": {"ωB97M-V": -4.3, "PBE0-D3(BJ)": -5.6, "r²SCAN-D4": 0.9, "LC-ωPBE-D3(BJ)": -10.1}}, {"form": "[Pb(H₂O)₃]²⁺", "spin": "singlet", "shape": "trigonal pyramidal", "donors": {"H₂O": 3}, "free_energy_above_it_with_no_outer_waters_kJ_per_mol": {"ωB97M-V": -1.7, "PBE0-D3(BJ)": -2.8, "r²SCAN-D4": 7.3, "LC-ωPBE-D3(BJ)": -9.8}}], "forms_compared_with_outer_waters": {"about": "Each is from its own search, and as DFT left it. Their free energies are by ωB97M-V and the learned potential's vibrations, and are unsure by about 10 kJ/mol. ", "forms": [{"form": "[Pb(H₂O)₆]²⁺", "spin": "singlet", "shape": "pentagonal pyramidal", "donors": {"H₂O": 6}, "free_energy_kJ_per_mol": 0}, {"form": "[Pb(H₂O)₅]²⁺", "spin": "singlet", "shape": "square pyramidal", "donors": {"H₂O": 5}, "free_energy_kJ_per_mol": 2}, {"form": "[Pb(H₂O)₇]²⁺", "spin": "singlet", "shape": "pentagonal bipyramidal", "donors": {"H₂O": 7}, "free_energy_kJ_per_mol": 9}]}, "its_clusters_with_outer_waters": [{"hydrogen_bonds_given_to_the_outer_waters": 11, "hydrogen_bonds_taken_from_them": 6, "ωB97M-V_charge_on_them_e": 0.38, "B3LYP-D4_bonds_to_the_centre_Å": {"H₂O": [2.484, 2.65, 2.679, 2.708, 2.711, 2.745]}, "ωB97M-V_chemical_potential_less_that_with_no_outer_waters_kJ_per_mol": 3.3}, {"its_form_in_this_cluster": {"form": "[Pb(H₂O)₅]²⁺", "spin": "singlet", "shape": "square pyramidal", "donors": {"H₂O": 5}}, "hydrogen_bonds_given_to_the_outer_waters": 10, "hydrogen_bonds_taken_from_them": 4, "ωB97M-V_charge_on_them_e": 0.47, "B3LYP-D4_bonds_to_the_centre_Å": {"H₂O": [2.477, 2.546, 2.612, 2.627, 2.678]}, "ωB97M-V_chemical_potential_less_that_with_no_outer_waters_kJ_per_mol": 5.2}]}, {"species": "C₆H₄N₃⁻", "spin": "singlet", "ωB97M-V_most_negative_donor's_charge_e": -0.39, "ωB97M-V_levels_eV": {"highest filled": -8.042, "lowest empty": 1.337}, "ωB97M-V_dipole_D": 9.48, "ωB97M-V_SMD_solvation_energy_kJ_per_mol": -246.2, "B3LYP-D4_zero_point_energy_kJ_per_mol": 244.1, "symmetry_number": 2, "searched": {"relaxations by the learned potential": 176, "constitutions ranked by DFT": 1, "forms that DFT began to relax": 2}, "its_clusters_with_outer_waters": [{"hydrogen_bonds_given_to_the_outer_waters": 0, "hydrogen_bonds_taken_from_them": 5, "ωB97M-V_charge_on_them_e": -0.36, "ωB97M-V_chemical_potential_less_that_with_no_outer_waters_kJ_per_mol": -1.6}, {"hydrogen_bonds_given_to_the_outer_waters": 0, "hydrogen_bonds_taken_from_them": 5, "ωB97M-V_charge_on_them_e": -0.35, "ωB97M-V_chemical_potential_less_that_with_no_outer_waters_kJ_per_mol": -9.4}, {"hydrogen_bonds_given_to_the_outer_waters": 0, "hydrogen_bonds_taken_from_them": 4, "ωB97M-V_charge_on_them_e": -0.36, "ωB97M-V_chemical_potential_less_that_with_no_outer_waters_kJ_per_mol": -2.5}]}, {"species": "[Pb(C₆H₄N₃)(H₂O)₅]⁺", "spin": "singlet", "coordination_number": 6, "shape": "irregular, and nearest to pentagonal pyramidal", "bonds_to_the_centre": [{"donor": "ring N (like atom 2) of C₆H₄N₃", "B3LYP-D4_lengths_Å": [2.451], "ωB97M-V_bond_orders": [0.39]}, {"donor": "H₂O", "B3LYP-D4_lengths_Å": [2.591, 2.65, 2.686, 2.784, 2.839], "ωB97M-V_bond_orders": [0.22, 0.19, 0.18, 0.15, 0.13]}], "ωB97M-V_charges_e": {"Pb": 1.27, "C₆H₄N₃": -0.59, "H₂O, on average": 0.06}, "most_positive_proton": {"on": "O", "ωB97M-V_charge_e": 0.42, "B3LYP-D4_bond_length_Å": 0.971}, "ωB97M-V_levels_eV": {"highest filled": -8.658, "lowest empty": 0.605}, "ωB97M-V_dipole_D": 5.84, "ωB97M-V_SMD_solvation_energy_kJ_per_mol": -310.3, "B3LYP-D4_zero_point_energy_kJ_per_mol": 566.2, "symmetry_number": 5, "searched": {"relaxations by the learned potential": 220, "constitutions ranked by DFT": 32, "forms that DFT began to relax": 9}, "other_forms": [{"form": "[Pb(C₆H₄N₃)(H₂O)₄]⁺", "spin": "singlet", "shape": "square pyramidal", "donors": {"ring N (like atom 2) of C₆H₄N₃": 1, "H₂O": 4}, "free_energy_above_it_with_no_outer_waters_kJ_per_mol": {"ωB97M-V": -9.6, "PBE0-D3(BJ)": -12.6, "r²SCAN-D4": -8.1, "LC-ωPBE-D3(BJ)": -14.8}}, {"form": "[Pb(C₆H₄N₃)(H₂O)₃]⁺", "spin": "singlet", "shape": "seesaw", "donors": {"ring N (like atom 2) of C₆H₄N₃": 1, "H₂O": 3}, "free_energy_above_it_with_no_outer_waters_kJ_per_mol": {"ωB97M-V": -14.1, "PBE0-D3(BJ)": -17.2, "r²SCAN-D4": -10.6, "LC-ωPBE-D3(BJ)": -20.6}}], "B3LYP-D4_harmonic_wavenumbers_cm⁻¹": "39i 31 35 38 60 78 80 95 104 113 120 125 140 150 170 182 192 210 218 225 247 262 273 318 346 364 375 384 390 448 452 488 515 536 565 588 589 642 710 712 773 797 807 882 884 922 984 1006 1021 1047 1128 1143 1240 1255 1281 1324 1346 1430 1475 1526 1562 1564 1579 1582 1586 1616 1670 3182 3192 3202 3206 3260 3539 3580 3685 3719 3801 3812 3815 3817 3818", "B3LYP-D4_atoms_Å": "Pb 0.000 0.000 0.000; C -1.001 -2.834 -3.382; C -1.195 -3.265 -4.713; C -1.551 -4.590 -4.896; C -1.716 -5.485 -3.798; C -1.530 -5.076 -2.488; C -1.166 -3.726 -2.287; N -0.909 -3.016 -1.153; N -0.614 -1.795 -1.551; N -0.651 -1.623 -2.863; H -1.067 -2.581 -5.554; H -1.710 -4.969 -5.909; H -1.997 -6.521 -4.003; H -1.655 -5.760 -1.647; O -2.631 0.000 0.323; O 2.269 -1.437 -0.043; O 1.614 0.084 -2.335; O -0.578 -2.113 1.384; O -1.480 1.009 -2.132; H -2.993 -0.901 0.330; H -2.871 0.361 -0.548; H 2.084 -2.387 -0.115; H 2.497 -1.155 -0.949; H 1.734 0.961 -2.731; H 0.967 -0.378 -2.907; H 0.211 -2.452 1.835; H -0.740 -2.738 0.626; H -1.280 0.270 -2.746; H -1.086 1.796 -2.537", "forms_compared_with_outer_waters": {"about": "Each is from its own search, and as DFT left it. Their free energies are by ωB97M-V and the learned potential's vibrations, and are unsure by about 10 kJ/mol. ", "forms": [{"form": "[Pb(C₆H₄N₃)(H₂O)₄]⁺", "spin": "singlet", "shape": "square pyramidal", "donors": {"ring N (like atom 2) of C₆H₄N₃": 1, "H₂O": 4}, "free_energy_kJ_per_mol": 0}, {"form": "[Pb(C₆H₄N₃)(H₂O)₆]⁺", "spin": "singlet", "shape": "capped octahedral", "donors": {"ring N (like atom 2) of C₆H₄N₃": 1, "H₂O": 6}, "free_energy_kJ_per_mol": 5}]}, "its_clusters_with_outer_waters": [{"its_form_in_this_cluster": {"form": "[Pb(C₆H₄N₃)(H₂O)₄]⁺", "spin": "singlet", "shape": "square pyramidal", "donors": {"ring N (like atom 2) of C₆H₄N₃": 1, "H₂O": 4}}, "hydrogen_bonds_given_to_the_outer_waters": 5, "hydrogen_bonds_taken_from_them": 5, "ωB97M-V_charge_on_them_e": 0.11, "B3LYP-D4_bonds_to_the_centre_Å": {"ring N (like atom 2) of C₆H₄N₃": [2.494], "H₂O": [2.541, 2.576, 2.689, 2.729]}, "ωB97M-V_chemical_potential_less_that_with_no_outer_waters_kJ_per_mol": 0.1}], "the_first_cluster's_B3LYP-D4_atoms_Å": "Pb 0.000 0.000 0.000; C -2.106 -2.412 -3.229; C -2.911 -2.615 -4.372; C -3.305 -3.916 -4.635; C -2.919 -5.004 -3.798; C -2.128 -4.819 -2.677; C -1.720 -3.496 -2.397; N -0.957 -2.976 -1.396; N -0.887 -1.678 -1.619; N -1.557 -1.286 -2.694; H -3.205 -1.781 -5.012; H -3.929 -4.123 -5.508; H -3.260 -6.010 -4.056; H -1.831 -5.652 -2.036; O -2.311 -0.906 1.134; O 2.006 -1.774 0.242; O 1.593 0.480 -1.920; O -0.886 -2.362 2.862; O -1.749 1.211 -1.451; H -1.884 -1.514 1.804; H -2.859 -1.467 0.565; H 1.541 -2.616 0.494; H 2.413 -1.939 -0.622; H 1.817 1.433 -1.757; H 1.101 0.483 -2.777; H -0.260 -1.644 3.133; H -0.393 -2.924 2.223; H -1.958 0.492 -2.090; H -1.247 1.901 -1.971; O 2.991 0.019 2.041; H 2.796 -0.689 1.383; H 3.899 -0.130 2.343; O 0.357 -3.801 0.828; H 0.576 -4.744 0.822; H -0.174 -3.618 -0.007; O -3.514 2.940 -0.344; H -3.002 2.230 -0.807; H -4.438 2.809 -0.607; O -2.933 1.623 2.073; H -3.187 2.147 1.281; H -2.807 0.706 1.735; O 1.869 3.082 -1.226; H 1.844 2.930 -0.246; H 2.672 3.619 -1.412; O -0.421 3.134 -2.753; H 0.398 3.217 -2.208; H -1.008 3.877 -2.476; O 0.712 -0.265 3.643; H 1.564 -0.205 3.157; H 0.260 0.586 3.439; O -0.454 2.176 2.954; H -0.538 2.799 3.691; H -1.381 2.028 2.617; O 4.096 4.609 -1.847; H 4.868 4.066 -2.073; H 4.399 5.165 -1.112; O 0.012 0.631 -4.189; H -0.277 1.524 -3.918; H -0.642 0.019 -3.781; O 1.849 2.512 1.430; H 2.307 1.662 1.612; H 0.997 2.446 1.918; O -2.202 4.984 -1.726; H -2.803 5.409 -2.357; H -2.760 4.338 -1.233"}], "notes_on_the_results": {"doubts": ["[Pb(C₆H₄N₃)(H₂O)₅]⁺: In a cluster with outer waters: It has an imaginary wavenumber of 110i cm⁻¹, which was counted as real, so it may not be a minimum."]}, "run_times": ["a search by a learned potential (OrbMol-v2, with a cheap continuum), with single points by B3LYP-D4 in C-PCM water in PySCF, 3 runs (3 to 25 atoms): 18 to 259 s each on 8 vCPUs (AMD EPYC).", "relaxation of the likeliest forms by B3LYP-D4 in C-PCM water, in PySCF, 3 runs (13 to 22 atoms): 160 to 335 s each on 8 vCPUs (AMD EPYC).", "a search by a learned potential (OrbMol-v2, with a cheap continuum), with single points and forces by B3LYP-D4 in C-PCM water in PySCF (22 atoms): 365 s on 8 vCPUs (AMD EPYC).", "relaxation of the likeliest forms by B3LYP-D4 in C-PCM water, in PySCF, 2 runs (3 to 13 atoms): 17 to 59 s each on 4 vCPUs (AMD EPYC).", "vibrations by B3LYP-D4 in C-PCM water, in PySCF, 5 runs (3 to 13 atoms): 5 to 371 s each on 4 vCPUs (AMD EPYC, Intel Xeon).", "def2-TZVPD single points in PySCF, in four functionals in SMD water, and in ωB97M-V also in C-PCM and a vacuum, 11 runs (3 to 23 atoms): 11 to 1,236 s each on 4 vCPUs (AMD EPYC, Intel Xeon).", "vibrations by B3LYP-D4 in C-PCM water, in PySCF, 5 runs (16 to 29 atoms): 172 to 1,341 s each on 16 vCPUs (AMD EPYC, Intel Xeon).", "a search for forms with more bound waters by a learned potential (OrbMol-v2, with a cheap continuum), with single points by B3LYP-D4 in C-PCM water in PySCF, 2 runs (22 to 32 atoms): 85 to 115 s each on 8 vCPUs (AMD EPYC, Intel Xeon).", "a search of outer waters by a learned potential (OrbMol-v2, with a cheap continuum), 12 runs (49 to 68 atoms): 512 to 1,618 s each on 32 vCPUs (AMD EPYC, Intel Xeon).", "relaxation with outer waters by B3LYP-D4 in C-PCM water, in PySCF, 9 runs (49 to 58 atoms): 421 to 1,515 s each on 16 vCPUs (AMD EPYC, Intel Xeon).", "def2-TZVPD single points in PySCF, in three functionals in SMD water, 7 runs (49 to 55 atoms): 645 to 1,036 s each on 16 vCPUs (AMD EPYC, Intel Xeon).", "def2-TZVPD single points in PySCF, in three functionals in SMD water, 4 runs (58 to 65 atoms): 743 to 1,474 s each on 32 vCPUs (AMD EPYC).", "vibrations with outer waters by B3LYP-D4 in C-PCM water, in PySCF, 14 runs (49 to 65 atoms): 1,008 to 3,468 s each on 32 vCPUs (AMD EPYC, Intel Xeon).", "a search by a learned potential (OrbMol-v2, with a cheap continuum), with single points and forces by B3LYP-D4 in C-PCM water in PySCF (32 atoms): 1,206 s on 16 vCPUs (AMD EPYC).", "relaxation of the likeliest forms by B3LYP-D4 in C-PCM water, in PySCF (32 atoms): 1,065 s on 16 vCPUs (AMD EPYC).", "def2-TZVPD single points in PySCF, in four functionals in SMD water, and in ωB97M-V also in C-PCM and a vacuum, 2 runs (26 to 29 atoms): 777 to 852 s each on 8 vCPUs (AMD EPYC, Intel Xeon).", "relaxation with outer waters by B3LYP-D4 in C-PCM water, in PySCF, 3 runs (62 to 68 atoms): 722 to 1,517 s each on 32 vCPUs (AMD EPYC, Intel Xeon).", "def2-TZVPD single points in PySCF, in three functionals in SMD water (68 atoms): 990 s on 60 vCPUs (Intel Xeon)."]}